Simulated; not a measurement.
{"film": "amorphous In–Zn oxide (In:Zn = 1:5)", "defect": "an oxygen vacancy", "method": "Plane-wave PAW DFT in VASP 6.6.1, with the potentials In_d, Ga_d_GW, Zn, O and H, at 450 eV, in a periodic amorphous cell of about 72 metal atoms, made self-consistent at the one k-point (¼, ¼, ¼). Each run begins with a rough one in PBEsol, which in a charged cell gives a BRMIX warning, as it starts from neutral atoms. Every run is a single point at a structure that r²SCAN relaxed in our DFT code, in a cell that a learned potential had quenched. A defect's structure is a minimum from a search about one site. It needn't be the lowest there, nor its charge the stable one. The cell has one defect for about 100 O, and a uniform background cancels any charge. Its O are matched to the perfect film's by the least movement, which also names any vacant site, and a distance from the defect is from the nearest of that site and its H. r²SCAN and LAK are meta-GGAs, and HSE06 is a screened hybrid. A shift is a core electron's binding energy, as XPS sees it, less its element's mean in the perfect cell. An initial-state shift has no hole, and is that of the depth of r²SCAN's 1s level, for the metals too. A shift with the hole comes from the cost in total energy of taking an electron from one atom's O 1s, In 3d, Ga 2p or Zn 2p shell and out of the cell, while the valence electrons relax, without spin, and the atoms and the other core electrons are held. That cost less the 1s level's depth is set against its mean over eight O, or two atoms of that metal, drawn at random from the perfect cell, and the difference is added to the initial-state shift. A defect's cell is aligned with the perfect one on the levels of the half of the atoms that lie furthest from the defect. The atoms described are any hydroxyl's O, the nearest metal to any H on metal and, where electrons are trapped, the nearby metal or pair of metals whose spheres gain most s electrons in r²SCAN. Beside an H, those must also match the metals that hold the electrons in our DFT code. If that leaves no O or no metal, the most changed one is added, which is that within 4 Å whose 1s level the defect moves most, up or down. In, Ga and Zn count as bonded to O within 2.65, 2.35 and 2.5 Å, and to H within 2.45, 2.2 and 2.25, and H to O within 1.3.", "film's_making": "The film is modelled by 6 cubic, periodic and stoichiometric cells of 150 atoms, with no surface and no hydrogen of their own. A learned potential cooled each from a melt, at 30 K/ps from 1,900 to 700 K, at no pressure. Most compositions were cooled more slowly, but those like this one then tend to crystallise. 2 more of this film's cells were dropped for beginning to crystallise. r²SCAN relaxed the cells to zero pressure, though a cube keeps a shear stress of about 1 GPa, and aged them: it put a vacancy (neutral, and +2) or a proton at each O, or a hydride beside each metal atom, relaxed, undid that and relaxed again, and kept any form that was over 0.04 eV lower with no O–O or metal–metal bond. A wider search can still find lower ones. A sputtered or ALD film isn't made so, and its structure may differ.", "known_errors": "An initial-state shift can have the wrong sign beside a defect: in our first 450 or so defects, r²SCAN's hole added 0.4 to 1.0 eV at a hydroxyl, and took 0.3 to 1.0 eV from a metal with trapped electrons, 0.2 ± 0.1 from a hydride's metal and 0.1 ± 0.2 from an O beside a vacancy. Beside a charged defect that was alone, with no free carriers, the shifts would be roughly 0.2 eV higher for each positive charge and lower for each negative one, which can be 100% of them, and that isn't added. The few drawn atoms leave the zero of the shifts with a hole unsure by about 0.04 eV, or 8% of a shift of 0.5 eV. In five defects' cells, a cutoff of 600 eV or four k-points moved r²SCAN's shifts by at most 0.01 eV, or 2% of their mean size. Between gases, such shifts were within about 5% of those of PySCF with all electrons, though each metal had only two or three gases. No larger cell was tried, and no second code has repeated a film.", "lab_check": "Against hydroxyls' measured O 1s shifts in eight crystalline hydroxides and oxyhydroxides, r²SCAN's were 14% (0.16 eV) off on average, mostly too small, which passes our bar of 25%. LAK's and HSE06's were 12% off. In amorphous InGaZnO₄, ZnGa₂O₄ and ZnAl₂O₄, seven separations of O 1s from a metal's line, less the same in that metal's own oxide, were 92% (0.23 eV) off in r²SCAN, which misses that bar, though the sources themselves scatter by 0.1 to 0.3 eV. The shifts of metal–metal bonds in GaSe and InSe had the right sign and were 33% too small, but are too few for a test. No shift at a vacancy or a hydride was checked.", "series": "XPS shifts: oxygen vacancies in amorphous In–Zn oxide (In:Zn = 1:5)", "cell": {"name": "cell 6, site 103", "atoms_with_no_defect": "In12 Zn60 O78", "side_Å": 12.22, "film's_density_g/cm³": 5.92}, "charge": "+2", "metals_about_the_vacant_site_in_the_perfect_film": "InZn2", "atoms_within_4_Å_of_the_defect_or_described_below,_by_their_numbers_in_this_cell,_xyz_in_Å": "the vacant site: 0.00 0.00 0.00; In 11: 2.02 0.17 -0.34; Zn 62: -0.44 2.27 -0.26; O 139: 0.94 1.64 -1.38; Zn 23: -1.58 -1.74 -0.11; O 107: 1.64 -1.14 1.33; O 113: -0.87 1.85 1.47; O 100: -2.50 -0.11 -0.32; O 120: 1.80 -0.90 -2.31; Zn 61: -2.22 0.72 -2.07; Zn 17: 0.31 -2.32 2.07; O 83: -1.06 -2.35 -1.77; Zn 37: -2.63 1.21 1.20; O 125: -1.62 -2.31 1.69; Zn 12: 0.85 -2.60 -1.86; O 114: 2.61 1.94 0.66; Zn 68: 1.02 0.80 -3.11; O 102: -0.85 0.45 -3.44; O 127: -2.00 2.59 -1.46; Zn 48: 2.10 -0.41 3.13; Zn 66: -1.75 -1.11 3.37", "atoms": [{"line": "O 1s of atom 127", "is": "the most changed O within 4 Å", "neighbours_(and_how_many_O_each_metal_has)": "Zn at 1.97 Å (4 O), Zn at 1.98 Å (4 O), Zn at 1.99 Å (4 O), In at 2.10 Å (5 O)", "from_the_defect_Å": 3.58, "in_the_perfect_film": "Zn at 1.97 Å (4 O), Zn at 1.98 Å (4 O), Zn at 2.09 Å (4 O), In at 2.10 Å (6 O)", "moved_from_there_Å": 0.11, "initial-state_shift_in_r²SCAN_eV": 0.04, "of_which_the_change_from_the_perfect_film_eV": 0.61, "shift_with_the_hole_eV": {"r²SCAN": 0.1, "LAK": 0.1, "HSE06": 0.11}}, {"line": "Zn 2p of atom 23", "is": "the most changed metal within 4 Å", "neighbours": "O at 1.85, 1.88 and 1.89 Å; nearest metal Zn at 2.88 Å", "from_the_defect_Å": 2.35, "in_the_perfect_film": "O at 1.92, 1.93, 1.93 and 1.98 Å; nearest metal Zn at 2.83 Å", "moved_from_there_Å": 0.43, "initial-state_shift_in_r²SCAN_eV": 0.67, "of_which_the_change_from_the_perfect_film_eV": 1.08, "shift_with_the_hole_eV": {"r²SCAN": 0.44, "LAK": 0.43, "HSE06": 0.51}}], "other_atoms_within_4_Å": {"columns": "the atom (and its neighbours), its distance from the defect in Å, its initial-state shift in r²SCAN, and the change in that from the perfect film, in eV", "rows": ["In 11 (5 O) 2.05 0.25 0.30", "Zn 62 (4 O) 2.32 -0.28 -0.02", "O 139 (InZn2, was In2Zn2) 2.34 -0.38 0.03", "O 107 (InZn3) 2.40 0.41 0.37", "O 113 (Zn3, was Zn4) 2.52 -0.65 -0.33", "O 100 (Zn4) 2.53 0.18 0.13", "O 120 (InZn3) 3.07 0.04 -0.19", "Zn 61 (4 O) 3.12 -0.22 -0.01", "Zn 17 (4 O, was 3 O) 3.12 0.46 0.01", "O 83 (Zn4) 3.13 0.03 0.25", "Zn 37 (5 O, was 4 O) 3.14 -0.27 -0.16", "O 125 (Zn4) 3.29 0.56 0.14", "Zn 12 (4 O) 3.31 0.03 -0.21", "O 114 (In2Zn2) 3.32 -0.32 -0.12", "Zn 68 (4 O) 3.37 -0.04 -0.12", "O 102 (Zn4) 3.57 0.25 -0.01", "Zn 48 (4 O) 3.79 0.26 0.07", "Zn 66 (4 O) 3.96 -0.04 0.08"]}, "initial-state_shifts_in_r²SCAN_of_the_cell's_77_O": {"mean_change_from_the_perfect_film_of_the_10_within_4_Å_eV": 0.09, "greatest_eV": {"here": 1.02, "at_the_same_sites_in_the_perfect_film": 0.56}, "number_over_+0.8_eV": {"here": 1, "at_the_same_sites_in_the_perfect_film": 0}}, "rough_addition_to_the_shifts_beside_the_defect_if_it_were_alone,_with_no_background_or_free_carriers,_as_a_point_charge_in_the_film's_calculated_static_permittivity_eV": 0.45, "mean_seconds_for_one_hole_on_16_vCPUs,_with_the_last_two_starting_from_r²SCAN's_orbitals": {"the start in PBEsol": 158, "r²SCAN": 228, "LAK": 547, "HSE06": 2062}, "run_times": ["r²SCAN ground state, with core levels and field gradients, in VASP, 2 runs (149 to 150 atoms): 417 to 516 s each on 16 vCPUs (AMD EPYC).", "single points with a core hole in r²SCAN, then LAK, then HSE06, in VASP, 2 runs (149 atoms): 2,364 to 3,629 s each on 16 vCPUs (AMD EPYC).", "LAK ground state, with core levels and field gradients, in VASP (149 atoms): 580 s on 16 vCPUs (AMD EPYC).", "HSE06 ground state, with core levels and field gradients, in VASP (149 atoms): 1,517 s on 16 vCPUs (AMD EPYC)."]}